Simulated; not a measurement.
{"formula": "ZnInF5", "space_group": "C2/c", "property": "band gap", "method": {"name": "HSE06, without phonons or spin–orbit coupling, but for the values that name the coupling", "program": "dft", "known_error": "In our tests on ten ionic halides to which it gave 4 to 6 eV, HSE06 was 1.1 to 2.6 eV narrower than the measured band gap."}, "notes": ["Coordinates of k are in the reciprocal axes of the conventional cell."], "structure": {"cell": {"a": 8.703, "b": 6.498, "c": 7.307, "beta": 114.04}, "sites": [["Zn", "4a", 0, 0, 0], ["In", "4e", 0, 0.4495, 0.25], ["F", "4e", 0, 0.1174, 0.25], ["F", "8f", 0.0166, 0.3145, 0.9617], ["F", "8f", 0.2463, 0.043, 0.6337]], "relaxed_in": "r²SCAN", "starting_structure": "a calculated one from the Alexandria database"}, "values": {"band_gap_eV": 5.55, "gap_type": "indirect", "valence_top_at": "zone-boundary point k = (0.5, 0.5, 0)", "conduction_bottom_at": "Γ", "least_direct_gap_eV": 5.72, "least_direct_gap_at": "Γ", "band_gap_with_spin_orbit_eV": 5.55}, "ground_state": {"method": "r²SCAN", "program": "dft", "energy_above_hull_meV_per_atom": 33, "band_gap_eV": 3.83, "magnetic_order": "none"}, "notes_on_the_results": {"notes": ["Spin–orbit coupling doesn't change the gap in r²SCAN on this structure, and so is taken not to change HSE06's."]}, "run_times": {"this_property": ["HSE06 single point with band energies (14 atoms, 45 k-points, bands at 6 k-points): 22 s on 16 vCPUs (AMD EPYC).", "r²SCAN+SOC single point with band energies (14 atoms, 60 k-points, with a search for the band edges over many further k-points): 13 s on 16 vCPUs (AMD EPYC).", "Together these used 9.3 vCPU-minutes.", "Of these, the runs added for a study of the band edges with spin–orbit coupling (methods run: r²SCAN+SOC) used 3.5 vCPU-minutes.", "A calculation may also rest on runs that weren't added for it."]}}